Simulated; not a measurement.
{"subject": "Diffusion of one Nb adatom on Al(100)", "series": ["Adatoms on Al(100), in which the adatom changes", "Nb adatoms on metals' fcc (100) faces, in which the substrate's metal changes"], "substrate": "The cell has Al₈₀ and one adatom, in 11.28 × 11.28 Å at 90°, and is 23.5 Å high. It was cut from the fcc crystal (a = 3.990 Å in r²SCAN+rVV10), with close-packed rows along x, and its lowest 32 atoms are held. The clean slab was relaxed in each semilocal method, also from one random shake, which found nothing lower by over 0.02 eV. No other reconstruction was tried, whatever the real face does.", "method": {"r²SCAN+rVV10": "Plane-wave PAW in the DFT code, with a cutoff of 450 eV (the middle of a smooth one), 3 × 3 k-points centred on Γ, Gaussian smearing of 0.15 eV extrapolated to zero, and a dipole correction. Spin is collinear, with a free moment. Each site and saddle is converged to 0.03 eV/Å on DFT's own forces, and each saddle's DFT curvature along its path is negative or nearly zero, unless a doubt says otherwise. Forces had an SCF tolerance of 1e-6 eV an atom, which is looser than the default. Each energy had the default, and the program's search for lower electronic states.", "PBEsol": "Converged in the same way at its own lattice constant (+0.6%), with a cutoff of 420 eV. Its points began at r²SCAN+rVV10's, and it had no search of its own for other sites or paths.", "RPBE": "Converged in the same way at its own lattice constant (+1.9%), with a cutoff of 420 eV. Its points began at r²SCAN+rVV10's, and it had no search of its own for other sites or paths.", "search": "The learned potential PET-MAD-S v1.6.0, corrected to this case's 31 r²SCAN+rVV10 points, proposed the structures. From 4 unlike places it found 1 site and traced 2 paths between sites, and 2 exchanges with one surface atom, of which DFT followed the lowest if it came within about 0.6 eV of the hops. Every energy here is DFT's, but which sites a saddle joins, and the stability of each point in other directions, rest on that corrected potential.", "left_out": "The energies have no zero-point or thermal part, and no spin–orbit coupling. The cell is neutral, and the surface has no defects but those named."}, "known_errors": ["Against 87 measured barriers on flat faces, mostly of metals, r²SCAN+rVV10's median error is 26% (0.08 eV), more often too high than too low, which misses our mark of 20%. Between cases that share an adatom or a substrate and differ by over 0.1 eV, it has the right order in 169 of 186 pairs, with a mean error of 47% of the mean difference. The measurements have errors too, and those of different laboratories sometimes differ severalfold. On the 67 that all three have, the median errors are 25% in r²SCAN+rVV10, 26% in PBEsol and 19% in RPBE.", "Against 26 measured adsorption energies of metal atoms, nearly all on metals, r²SCAN+rVV10's median error is 26% (0.53 eV; always guessing the measured median gives 15%), and it binds too strongly in 21. That misses our mark of 10%.", "A harder search from other starts, begun on another potential, was made for 24 random cases of this sort. It changed none of 31 barriers by over 0.03 eV, and 2 more had a value in only one of the searches. Rearranged structures are only met by chance, and it met one over 0.1 eV below the usual search's lowest in 1 of those cases. In one its lowest site was 1.6 eV (20%) higher.", "In 15 random cases on flat metals, two more layers with a finer k-mesh and more vacuum changed barriers by a mean of 0.01 eV (2% of their mean size) and at most 0.03 eV, and adsorption energies by a mean of 0.04 eV (1% or less of their mean size) and at most 0.14 eV. In 1 case the larger cell gave no barrier. In one more the two cells' lowest sites were unlike structures, 2.8 eV apart.", "In 11 random cases on flat metals, a wider cell changed barriers by a mean of 0.01 eV (3% of their mean size) and at most 0.07 eV, and adsorption energies by a mean of 0.04 eV (1% of their mean size) and at most 0.11 eV. In one more the two cells' lowest sites were unlike structures, 1.1 eV apart."], "meanings": "An adsorption energy is from the clean slab and the free atom, and is negative where the atom binds. A barrier for hopping is the highest saddle on the lowest route that was found from the adatom's lowest site to a copy of it, less that site's energy. A structure counts as rearranged, and not as a site, if an atom of the slab has left its place, or if the adatom lies over 2 Å below where it would touch the slab from above (by covalent radii). In an exchange the adatom takes a surface atom's place, and that atom becomes the adatom. Its barrier also counts from the lowest site.", "doubts": ["Some of these results are doubtful; see the notes after them."], "energies_eV": {"barrier for exchange with a surface atom": {"r²SCAN+rVV10": 0.258, "PBEsol": 0.141, "RPBE": 0.143}, "adsorption energy": {"r²SCAN+rVV10": -4.379, "PBEsol": -5.402, "RPBE": -4.462}, "energy after an exchange, from the adatom's lowest site": {"r²SCAN+rVV10": -1.834}}, "not_found": ["r²SCAN+rVV10 has no barrier for hopping in the easiest direction, as it didn't converge on a saddle at the top of the path.", "The adsorption energy in the rearranged structure isn't given in r²SCAN+rVV10, as a structure that it uses has a whole endless row of the surface slid along, which only so small a cell allows."], "agreement_between_methods": ["The adsorption energy spans 1.023 eV among these 3 methods, or 22% of their mean size.", "They agree on the sign of each energy that more than one of them gives."], "rates_per_second": {"about": "At 25, 100, 250 and 400 °C, for crossing one copy of that saddle from the site that its barrier counts from, by transition-state theory with no tunnelling or recrossing. The prefactors haven't been checked against measurements, and an error of 0.1 eV in a barrier changes a rate 49-fold at 25 °C and 5.6-fold at 400 °C.", "exchange with a surface atom": {"prefactor": "6.2e12, 7.8e12, 1.1e13, 1.4e13 (assumed to be kT/h, so these rates may be tenfold off or more)", "note": "The barrier is under 3 kT from 400 °C in PBEsol and RPBE. The motion is then no longer by separate hops, and the rate is only a scale.", "r²SCAN+rVV10": "2.7e8, 2.5e9, 3.6e10, 1.6e11", "PBEsol": "2.6e10, 9.7e10, 4.8e11, 1.2e12", "RPBE": "2.4e10, 9.1e10, 4.6e11, 1.2e12", "fastest_over_slowest": "95, 38, 13, 7.5"}}, "routes_in_r²SCAN+rVV10": {"barrier for exchange with a surface atom": "On the corrected potential the Al atom that is pushed out ends 4.0 Å from where the adatom was."}, "sites_and_saddles_in_r²SCAN+rVV10": {"lowest site": {"place": "a fourfold hollow", "nearest_neighbours_A": "4 Al at 2.61", "height_over_the_clean_slab's_outermost_atom_A": 1.44, "most_displaced_atom_of_the_slab": "Al, by 0.25 Å", "adatom's_Hirshfeld_moment_muB": 1.5, "cell's_moment_muB": 1.45, "change_in_the_work_function_eV": -0.5, "atoms_around_the_adatom_A": "Nb 0.00 0.00 0.00; Al 1.55 -1.54 -1.43; Al -1.55 1.55 -1.43; Al 1.55 1.54 -1.43; Al -1.55 -1.55 -1.43; Al 0.00 0.00 -3.25"}, "saddle of the exchange": {"energy_over_the_lowest_site_eV": 0.258, "nearest_neighbours_A": "2 Al at 2.55, 1 Al at 2.58, 1 Al at 2.66, 1 Al at 2.78", "height_over_the_clean_slab's_outermost_atom_A": 0.92, "most_displaced_atom_of_the_slab": "Al, by 0.90 Å, with its neighbours 2 Al at 2.55, 1 Nb at 2.58, 1 Al at 2.62 Å", "adatom's_Hirshfeld_moment_muB": 0.94, "cell's_moment_muB": 0.93, "change_in_the_work_function_eV": -0.33, "adatom's_rough_share_of_the_motion_along_the_path": 0.32, "atoms_around_the_adatom_A": "Nb 0.00 0.00 0.00; Al -1.26 2.00 -0.94; Al 2.00 -1.26 -0.94; Al -1.74 -1.74 -0.78; Al 1.77 1.77 -0.88; Al 0.29 0.29 -2.75; Al -2.51 0.26 -2.83; Al 0.26 -2.51 -2.83"}, "end of the exchange": {"energy_over_the_lowest_site_eV": -1.834, "nearest_neighbours_A": "1 Al at 2.71, 1 Al at 2.74, 2 Al at 2.79, 2 Al at 2.80, 1 Al at 2.83, 2 Al at 2.92", "height_over_the_clean_slab's_outermost_atom_A": -0.02, "most_displaced_atom_of_the_slab": "Al, by 2.55 Å, with its neighbours 2 Al at 2.62, 1 Al at 2.64, 1 Nb at 2.71 Å", "place": "in the place of the atom that it pushed out", "adatom's_Hirshfeld_moment_muB": 0.0, "change_in_the_work_function_eV": 0.0, "atoms_around_the_adatom_A": "Nb 0.00 0.00 0.00; Al -1.52 -1.52 1.64; Al 1.28 1.28 -2.06; Al -0.22 2.78 0.01; Al 2.78 -0.22 0.01; Al -1.50 1.29 -1.98; Al 1.29 -1.50 -1.98; Al -1.49 -1.49 -1.88; Al -0.03 -2.92 0.01; Al -2.92 -0.03 0.01; Al 2.56 2.56 0.05; Al -0.13 -0.13 -4.06; Al 2.74 -3.04 0.01; Al -3.04 2.74 0.01"}, "rearranged structure": {"energy_over_the_lowest_site_eV": -2.264, "nearest_neighbours_A": "3 Al at 2.75, 1 Al at 2.76, 2 Al at 2.81, 2 Al at 2.82, 2 Al at 2.85", "height_over_the_clean_slab's_outermost_atom_A": -0.11, "most_displaced_atom_of_the_slab": "Al, by 2.82 Å, with its neighbours 2 Al at 2.83, 1 Al at 2.86, 2 Al at 2.88, 2 Al at 2.90, 2 Al at 2.91 Å", "adatom's_Hirshfeld_moment_muB": 0.0, "change_in_the_work_function_eV": -0.21, "atoms_around_the_adatom_A": "Nb 0.00 0.00 0.00; Al -1.37 1.18 -2.06; Al 1.38 1.18 -2.06; Al -1.34 -2.33 0.61; Al 1.34 -2.33 0.61; Al 2.81 0.01 0.10; Al -2.81 0.01 0.10; Al 1.38 2.43 0.39; Al -1.38 2.43 0.39; Al -1.38 -1.53 -1.97; Al 1.38 -1.53 -1.97; Al 0.00 -0.24 -4.04"}}, "clean_surface": {"work_function_eV": {"r²SCAN+rVV10": 4.42, "PBEsol": 4.35, "RPBE": 4.24}}, "free_atom": {"moment_muB": {"r²SCAN+rVV10": 5.0, "PBEsol": 5.0, "RPBE": 5.0}, "has_fractional_occupations_in": ["PBEsol"]}, "notes_on_the_results": {"doubts": ["The search met a structure in which the atom has gone beneath the surface, or displaced or reacted with its atoms, and which is 2.26 eV lower in r²SCAN+rVV10. So any barriers are those of a metastable adatom, and the barrier to that structure, which wasn't calculated, may be lower.", "At the rearranged structure an atom far from the adatom has moved by 0.7 Å, so its energy probably depends on the cell's size.", "The methods give the adatom unlike spins at its lowest site, with 1.5 μB in r²SCAN+rVV10, 0.0 μB in PBEsol and 0.0 μB in RPBE."]}, "run_times": ["r²SCAN+rVV10 relaxation of a bulk metal in the DFT code (1 atoms): 7 s on 8 vCPUs (AMD EPYC).", "r²SCAN+rVV10 relaxation of a clean slab (80 atoms): 103 s on 16 vCPUs (AMD EPYC).", "search for sites and paths on the learned potential PET-MAD-S v1.6.0 (81 atoms): 430 s on 8 vCPUs (AMD EPYC).", "r²SCAN+rVV10 single points that steer the search in the DFT code, 4 runs (81 atoms): 13 to 23 s each on one H100.", "search for sites and paths on the learned potential PET-MAD-S v1.6.0, corrected to the DFT points so far, 5 runs (81 atoms): 128 to 520 s each on 8 vCPUs (AMD EPYC, Intel Xeon).", "r²SCAN+rVV10 points that settle a minimum, and its search for lower states, in the DFT code, 3 runs (81 atoms): 42 to 62 s each on one H100.", "r²SCAN+rVV10 points that settle a saddle, and its search for lower states, in the DFT code, 4 runs (81 atoms): 40 to 80 s each on one H100.", "r²SCAN+rVV10 single point of a clean slab, with the search for lower states, in the DFT code (80 atoms): 111 s on 16 vCPUs (AMD EPYC).", "r²SCAN+rVV10 states of a free atom in the DFT code (1 atoms): 89 s on 8 vCPUs (AMD EPYC).", "PBEsol relaxation of a bulk metal in the DFT code (1 atoms): 5 s on 8 vCPUs (AMD EPYC).", "PBEsol relaxation of a clean slab, 2 runs (80 atoms): 9 to 56 s each on 16 vCPUs (AMD EPYC).", "PBEsol single point of a clean slab, with the search for lower states, in the DFT code (80 atoms): 77 s on 16 vCPUs (AMD EPYC).", "PBEsol states of a free atom in the DFT code (1 atoms): 28 s on 8 vCPUs (AMD EPYC).", "PBEsol points that settle a minimum, and its search for lower states, in the DFT code (81 atoms): 38 s on one H100.", "PBEsol points that settle a saddle, and its search for lower states, in the DFT code (81 atoms): 44 s on one H100.", "RPBE relaxation of a bulk metal in the DFT code (1 atoms): 6 s on 8 vCPUs (AMD EPYC).", "RPBE relaxation of a clean slab, 2 runs (80 atoms): 12 to 65 s each on 16 vCPUs (AMD EPYC).", "RPBE single point of a clean slab, with the search for lower states, in the DFT code (80 atoms): 87 s on 16 vCPUs (AMD EPYC).", "RPBE states of a free atom in the DFT code (1 atoms): 17 s on 8 vCPUs (AMD EPYC).", "RPBE points that settle a minimum, and its search for lower states, in the DFT code (81 atoms): 42 s on one H100.", "RPBE points that settle a saddle, and its search for lower states, in the DFT code (81 atoms): 46 s on one H100."]}